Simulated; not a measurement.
{"formula": "Mg3NiPd12", "space_group": "P4/mmm", "property": "magnetic moments under pressure", "method": {"name": "r²SCAN, from cells of slightly less and more volume with the shape and atoms relaxed, at 0 K", "program": "dft", "known_error": "In our tests of r²SCAN on three strongly magnetic metals, the net moment's fall with pressure was within 12% of the measured one in two of them, but three times too small in YFe₂, and in 29 crystals whose d ln m/d ln V was 1 or more, another meta-GGA found no magnetic order in half, and typically differed by a factor of two in the rest."}, "notes": ["The remaining notes are on the crystal's structure and ground state.", "r²SCAN can give a metal moments that are too large, or that the real one lacks, and can choose the wrong order."], "caution": "Some of these results are doubtful; see the notes after them.", "structure": {"cell": {"a": 3.897, "c": 15.682}, "sites": [["Mg", "1a", 0, 0, 0], ["Mg", "2g", 0, 0, 0.2536], ["Ni", "1b", 0, 0, 0.5], ["Pd", "1c", 0.5, 0.5, 0], ["Pd", "1d", 0.5, 0.5, 0.5], ["Pd", "2h", 0.5, 0.5, 0.2544], ["Pd", "4i", 0, 0.5, 0.1272], ["Pd", "4i", 0, 0.5, 0.3815]], "relaxed_in": "r²SCAN", "starting_structure": "a calculated one from the Alexandria database"}, "values": {"log_moment_slope_with_log_volume": 2.14, "hydrostatic_bulk_modulus_GPa": 151}, "ground_state": {"method": "r²SCAN", "program": "dft", "energy_above_hull_meV_per_atom": 27, "magnetic_order": "ferromagnetic", "kind_of_order_is_decided_in_this_method": false}, "notes_on_the_results": {"notes": ["With 2% less and more volume (steps of 0.02 in ln V), and the shape and atoms relaxed, in the same magnetic order, the pressure changes by +3.19 and −2.87 GPa, which is a bulk modulus of 151 GPa. Each 1% of volume changes a by 0.33% and c by 0.34%.", "The integral of the spin density's size, which is 0.17 μB per atom, changes by −4.38% when squeezed and by +4.18% when stretched, so d ln m/d ln V is 2.14. The net moment changes by −0.103 and +0.099 μB per formula unit.", "Its elastic constants didn't settle whether the structure is mechanically stable, and these results are for it with its symmetry kept.", "The remaining notes are on the crystal's structure and ground state.", "The magnetic order is undecided, since the lowest states are too close to rank with confidence."]}, "run_times": {"this_property": ["r²SCAN relaxation in a fixed cell, 7 runs (16 atoms, 392 k-points, spin-polarised, 2 steps): 58 s to 3.5 min each on 16 vCPUs, summing to 15 min."]}}